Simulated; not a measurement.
{"formula": "Tl3Ce2BiSe6", "space_group": "C2/m", "property": "electric field gradients and quadrupole couplings", "method": {"name": "r²SCAN+rVV10", "program": "dft", "known_error": "In our tests on 74 crystals, none a known magnet or with a U, 83 quadrupole couplings lay typically 10% from the measured ones, but small ones can be far off, and in four salts with nearly degenerate d orbitals Fe's Mössbauer splittings were mostly 1.6 to 3 times too large."}, "notes": ["The gradients are for atoms at rest. Vzz is the tensor's principal value of largest size. A coupling is the size of eQVzz/h, for the isotope's tabulated quadrupole moment Q (Stone, IAEA, INDC(NDS)-0833, 2021, and for Bi arXiv:2503.19488). A site's number counts its element's sites in the structure's order. The gradients are calculated with harder PAW data than usual, which can change the gradients at elements other than Bi by about a tenth.", "Spin–orbit coupling is left out, which can move the gradients at and beside Tl, Ce and Bi. In our tests it moved some heavy elements' by next to nothing, and Bi's in Bi₂Se₃ by over half.", "The gradients are those of the magnetic state, whose order, uneven filling of the orbitals or slight distortion can give a site a gradient or an asymmetry that the structure's symmetry forbids. Where it makes a site's atoms differ, the largest is given. An NQR line leaves out the hyperfine field of that order, which would split it.", "The remaining notes are on the crystal's structure and ground state.", "r²SCAN leaves the 4f electron of trivalent Ce at the Fermi level, which can make an insulator a metal. A partly filled 4f shell has several states in r²SCAN, and a calculation can end in one that is up to 0.1 eV per atom above the lowest.", "The ground state's two gaps alone don't show whether spin–orbit coupling has inverted the bands.", "Beside the open 4f shell of trivalent Ce, Eu or Yb, the gap in r²SCAN+rVV10 usually opens at the 4f levels, and was 4 to 8 times too narrow in our tests on five oxides.", "With spin–orbit coupling a gap in r²SCAN+rVV10 is usually too narrow, unless the bands are inverted, so it needn't be nearer the real one than the gap without.", "r²SCAN+rVV10 can choose the wrong magnetic order, or give one to a crystal that really has none."], "caution": "The crystal's structure or ground state is in some doubt; see the notes after the results.", "values": {"sites": {"Tl1": {"Vzz_1e21_V_per_m2": -4.66, "asymmetry": 0.03}, "Tl2": {"Vzz_1e21_V_per_m2": -4.6, "asymmetry": 0.0}, "Ce": {"Vzz_1e21_V_per_m2": null}, "Bi": {"Vzz_1e21_V_per_m2": -7.83, "asymmetry": 0.21, "Vzz_axis": "at 54° to its shortest bond (to Se)", "isotope": "209Bi", "quadrupole_coupling_size_MHz": 79.9, "highest_NQR_line_MHz": 13.3}, "Se1": {"Vzz_1e21_V_per_m2": 14.7, "asymmetry": 0.22}, "Se2": {"Vzz_1e21_V_per_m2": 14.7, "asymmetry": 0.2}}}, "structure": {"cell": {"a": 7.458, "b": 12.921, "c": 7.995, "beta": 108.11}, "sites": [["Tl", "2a", 0, 0, 0], ["Tl", "4g", 0, 0.3315, 0], ["Ce", "4h", 0, 0.1664, 0.5], ["Bi", "2d", 0, 0.5, 0.5], ["Se", "4i", 0.2407, 0, 0.7167], ["Se", "8j", 0.2369, 0.3343, 0.7138]], "relaxed_in": "r²SCAN+rVV10", "starting_structure": "a calculated one from the Alexandria database"}, "ground_state": {"method": "r²SCAN+rVV10", "program": "dft", "energy_above_hull_meV_per_atom": 3, "magnetic_order": "antiferromagnetic", "kind_of_order_is_decided_in_this_method": false}, "notes_on_the_results": {"notes": ["In 10²¹ V/m², Vzz comes out as +2.89 (asymmetry 0.13) at Ce. That isn't given as a value, since the f shell may be partly filled, and this calculation can't be relied on for which of its orbitals are filled.", "By Löwdin's projections, Bi's p orbital along the axis of Vzz holds 0.76 electrons, and the two across it 0.74 each on average. These counts move charge from anions to cations, so they compare only between sites with like neighbours, and to about 0.03 electron. In our tests an imbalance of under 0.2 electron followed the gradient poorly.", "The remaining notes are on the crystal's structure and ground state.", "The magnetic order is undecided, since the lowest states are too close to rank with confidence.", "The gap depends on the order: in r²SCAN+rVV10 and on the same k-points, another state, with a net moment of 2.0 μB per formula unit, has a gap that is 0.08 eV narrower."]}, "run_times": {"this_property": ["r²SCAN+rVV10 single point with electric field gradients (12 atoms, 108 k-points, spin-polarised, 800 eV cutoff): 3.9 min on 16 vCPUs (Intel Xeon).", "r²SCAN+rVV10 single point (12 atoms, 108 k-points, spin-polarised): 3.5 min on 16 vCPUs (Intel Xeon).", "Together these used 2.0 vCPU-hours."]}}